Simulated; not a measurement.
{"formula": "Ba4Au", "space_group": "I4_1/amd", "property": "Bader charges", "method": {"name": "r²SCAN, with Bader's analysis of the density", "program": "our DFT code", "known_error": "In our tests on over 100 crystals, our DFT code's and VASP's mean charges of an element differed by 0.01 e in the median, and by about 0.3 e at most, in perchlorates, where our DFT code's match a calculation with all the electrons."}, "notes": ["A Bader charge is not an oxidation state: in a salt it's usually smaller, and in an alloy it also counts how the atoms share the space.", "Our own script averages the atoms' charges, and gives any maximum of the density on a bond between two like atoms of a non-metal or metalloid to those atoms.", "The values leave out spin–orbit coupling.", "The remaining notes are on the crystal's structure and ground state.", "r²SCAN can give a metal moments that are too large, or that the real one lacks, and can choose the wrong order."], "caution": "Some of these results are doubtful; see the notes after them.", "values": {"mean_charges_e": null}, "structure": {"origin_choice": 2, "cell": {"a": 10.43, "c": 9.831}, "sites": [["Ba", "16h", 0, 0.048, 0.2054], ["Au", "4a", 0, 0.75, 0.125]], "relaxed_in": "r²SCAN", "starting_structure": "a calculated one, made by putting other elements into a structure from the Materials Project or the Crystallography Open Database and relaxing it with the learned potential PET-OMat"}, "ground_state": {"method": "r²SCAN", "program": "our DFT code", "energy_above_hull_meV_per_atom": 19, "magnetic_order": "ferromagnetic"}, "notes_on_the_results": {"notes": ["A run for this analysis departs from the ground state's: a moment differs by 0.49 μB. So one of the two isn't converged, or they are in different states. For that reason its figures, which follow, don't count as the crystal's values.", "Bader charges, in e, as each element's mean: Ba +0.50 and Au −1.99.", "The atoms' regions have mean volumes, in Å³, of: Ba 53.7 and Au 52.5.", "The remaining notes are on the crystal's structure and ground state.", "Another structure of this formula, one from our own calculations in space group I4/mmm, lies 14 meV per atom below the crystal."]}, "run_times": {"this_property": ["Our DFT code, r²SCAN single point with Bader charges, 2 runs (10 atoms, 192 k-points, spin-polarised): 4.4 to 5.5 min each on 16 vCPUs (AMD EPYC)."]}}